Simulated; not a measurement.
{"formula": "HfSnS3", "space_group": "Pnma", "property": "point defect", "of": {"defect": "interstitial H"}, "method": {"name": "DD-RSH-CAM supercell at one k-point, with the atoms held where r²SCAN+rVV10 left them after a search in PBEsol, and corrected for its size", "program": "VASP 6.6.1, with our DFT code for the band gap and the permittivities, and pydefect 0.10.1 for the correction", "known_error": "Hydrogen's levels were 0.13 eV from measured ones on average in eight semiconductors."}, "notes": ["Charges from +1 to −1 were calculated, in a supercell of 60 atoms whose images lie 9.9 Å apart. There, at one mean-value k-point, away from Γ, VASP relaxed twelve defect structures with PBEsol, and then, with r²SCAN+rVV10, the best at each charge that the defect held. A relaxation stops, often at its first step in the second functional, once it is predicted to gain under 4 meV more in the first or 8 meV in the second, and that gain is counted. One that runs out of steps may have up to 50 meV left. The size correction (after Kumagai and Oba) uses a static permittivity of 15 to 28 by axis.", "VASP then ran DD-RSH-CAM on three of the defect's structures and on the perfect cell, with the atoms held. Those are the states that were stable in r²SCAN or might become so, and the hybrid hasn't tested any other charge. The valence-band top is the perfect cell's highest level, moved by r²SCAN's step from its k-point to the true top, and the gap of 1.8 eV is DD-RSH-CAM's by our DFT code. These values leave out spin–orbit coupling, which hardly changes the ground state's gap. DD-RSH-CAM's share of exact exchange falls from 100% at short range to 13% at long range, which is the inverse of the crystal's electronic permittivity, and is half way between at 0.4 Å. Where a band edge is made of d levels whose shell isn't full, DD-RSH-CAM's gap can be far too wide: by 1 to 3 eV in the monoxides from MnO to NiO (Liu et al., 2020, J. Phys.: Condens. Matter 32, 015502). In our tests it is 0.7 eV too wide in TiO₂, whose shell is empty, and in LiCoO₂, whose cobalt has no moment, it is 6.5 eV where HSE06 gives 4.2.", "Only its likeliest places were calculated, so a lower one may have been missed. Only the nearest neighbours are listed, so longer bonds may be left out.", "The remaining notes are on the crystal's structure and ground state.", "The gap in r²SCAN+rVV10 is typically 20 to 30% too narrow, by our tests."], "values": {"host_band_gap_eV": 1.82, "stable_charges": [1, -1], "transition_levels": [{"charges": "+1/-1", "above_valence_band_eV": 1.45, "below_conduction_band_eV": 0.37}]}, "structure": {"cell": {"a": 9.232, "b": 3.694, "c": 13.888}, "sites": [["Hf", "4c", 0.1604, 0.25, 0.0498], ["Sn", "4c", 0.0439, 0.25, 0.6712], ["S", "4c", 0.0142, 0.25, 0.8933], ["S", "4c", 0.1723, 0.25, 0.4942], ["S", "4c", 0.2691, 0.25, 0.2158]], "relaxed_in": "r²SCAN+rVV10", "starting_structure": "a measured one from the Crystallography Open Database"}, "ground_state": {"method": "r²SCAN+rVV10", "program": "our DFT code", "energy_above_hull_meV_per_atom": 0, "magnetic_order": "none"}, "notes_on_the_results": {"notes": ["As the Fermi level rises through the gap, the defect's charge goes from +1 to −1. (+1/−1) lies 1.45 eV above the valence-band top and 0.37 eV below the conduction-band bottom. It takes more than one electron at once (negative U), and there the charge 0 lies 0.35 eV higher by a hydrogen-like estimate.", "Counting from the valence-band top, the study from r²SCAN+rVV10's energies, in HSE06's gap of 1.7 eV, has (+1/−1) at 1.27 eV. That puts (+1/−1) 0.40 eV below HSE06's conduction-band bottom.", "At a charge of +1, it has 1 S at 1.34 Å. At a charge of −1, it has 3 Hf at 2.02 to 2.05 Å and 4 S at 2.33 to 2.46 Å.", "In DD-RSH-CAM some of the charge is in a band at a charge of 0, so that state is left out."]}, "run_times": {"this_property": ["Our DFT code, r²SCAN DFPT permittivity and Born charges with their ground state (20 atoms, 60 k-points, further k-points of its own for the field's response): 2.6 min on 16 vCPUs (AMD EPYC).", "Our DFT code, RPA@r²SCAN dielectric matrix at one q-point with its ground state (20 atoms, 3 k-points, 1,976 empty bands, 150 eV screening cutoff): 2.3 min on 16 vCPUs (Intel Xeon).", "Our DFT code, DD-RSH-CAM single point (20 atoms, 32 k-points): 3.3 min on 32 vCPUs (Intel Xeon).", "Our DFT code, DD-RSH-CAM's screened stand-in single point with band energies (20 atoms, 32 k-points, bands at 4 k-points): 4.3 min on 32 vCPUs (Intel Xeon).", "Our DFT code, r²SCAN single point, 2 runs (20 atoms): 7 s (20 k-points) and 30 s (84 k-points) on 4 vCPUs (AMD EPYC).", "Our DFT code, r²SCAN single point with band energies, 2 runs (20 atoms, 20 k-points): 11 s (bands at 20 k-points) and 14 s (bands at 92 k-points) on 16 vCPUs (AMD EPYC).", "Our DFT code, HSE06 single point with band energies (20 atoms, 32 k-points, bands at 4 k-points): 3.8 min on 32 vCPUs (AMD EPYC).", "Our DFT code, r²SCAN single point with band energies (20 atoms, 48 k-points, bands at 4 k-points): 32 s on 4 vCPUs (AMD EPYC).", "Our DFT code, r²SCAN DFPT Γ-point phonons, permittivity and Born charges with their ground state (20 atoms, 60 k-points, further k-points of its own for the field's response): 3.5 min on 16 vCPUs (AMD EPYC).", "pydefect, finite-size charge corrections, 17 runs: 2 to 3 s each on 4 vCPUs, summing to 36 s.", "Its runs, timed or not, include those on the perfect crystal, and the semilocal search for the defect's structures."]}}